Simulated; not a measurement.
{"formula": "Hf2IrAl3", "space_group": "P6_3/mmc", "property": "electric field gradients and quadrupole couplings", "method": {"name": "r²SCAN", "program": "dft", "known_error": "These runs use the DFT code's usual PAW data, as the ground state did."}, "notes": ["The gradients are for atoms at rest. Vzz is the tensor's principal value of largest size. A coupling is the size of eQVzz/h, for the isotope's tabulated quadrupole moment Q (Stone, IAEA, INDC(NDS)-0833, 2021).", "Spin–orbit coupling is left out, which can move the gradients at and beside Hf and Ir. In our tests it moved some heavy elements' by next to nothing, and Bi's in Bi₂Se₃ by over half.", "The gradients are those of the magnetic state, whose order, uneven filling of the orbitals or slight distortion can give a site a gradient or an asymmetry that the structure's symmetry forbids. Where it makes a site's atoms differ, the largest is given. An NQR line leaves out the hyperfine field of that order, which would split it."], "caution": "Some of these results are doubtful; see the notes after them.", "structure": {"cell": {"a": 5.237, "c": 8.392}, "sites": [["Hf", "4f", "1/3", "2/3", 0.0622], ["Ir", "2a", 0, 0, 0], ["Al", "6h", 0.832, 0.664, 0.25]], "relaxed_in": "r²SCAN", "starting_structure": "a calculated one from the Alexandria database"}, "values": {"sites": {"Hf": {"Vzz_1e21_V_per_m2": 0.86, "asymmetry": 0.0, "isotope": "177Hf", "quadrupole_coupling_size_MHz": 69.7, "highest_NQR_line_MHz": 14.9}, "Ir": {"Vzz_1e21_V_per_m2": 7.32, "asymmetry": 0.0, "Vzz_axis": "along c", "isotope": "191Ir", "quadrupole_coupling_size_MHz": 144, "highest_NQR_line_MHz": 72.2}, "Al": {"Vzz_1e21_V_per_m2": -1.29, "asymmetry": 0.18, "isotope": "27Al", "quadrupole_coupling_size_MHz": 4.59, "highest_NQR_line_MHz": 1.37}}}, "ground_state": {"method": "r²SCAN", "program": "dft", "energy_above_hull_meV_per_atom": 0, "magnetic_order": "ferromagnetic"}, "notes_on_the_results": {"notes": ["By Löwdin's projections in the DFT code, Ir's d orbitals hold 8.05 electrons, and dxy + dx²−y² − (dxz + dyz)/2 − dz² is −0.07, with z along the axis of Vzz. These counts move charge from anions to cations, so they compare only between sites with like neighbours, and to about 0.03 electron. A positive imbalance makes Vzz more positive, but uneven p orbitals, which aren't counted, often outweigh it.", "The gradient at Ir is less sure than the known error says.", "At Hf and Al, a coarser mesh of k-points may change the gradient by up to a quarter, or by 0.04 × 10²¹ V/m² where it is small.", "The remaining notes are on the crystal's structure and ground state.", "DFT often gives a metal weak moments that the real one lacks, so this one's may not be real."]}, "run_times": {"this_property": ["r²SCAN single point with electric field gradients (12 atoms, 1,152 k-points, spin-polarised): 98 s on 4 vCPUs (Intel Xeon).", "r²SCAN single point with electric field gradients on a coarser k-mesh as a check (12 atoms, 600 k-points, spin-polarised): 90 s on 4 vCPUs (Intel Xeon).", "r²SCAN single point (12 atoms, 600 k-points, spin-polarised): 30 s on 16 vCPUs (AMD EPYC).", "Together these used 21 vCPU-minutes."]}}